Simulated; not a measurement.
{"formula": "LaPd2Cu3", "space_group": "Cmmm", "property": "optical response and colour of a metal", "method": {"name": "r²SCAN", "program": "dft", "known_error": "In our tests on 21 metals, its reflectance near 633 nm missed the measured one by 4 percentage points in the median, but by 19 to 28 in copper, TiN and AuAl₂, and in an earlier test by 38 in VN."}, "notes": ["The spectrum is that of independent particles, without local fields or spin–orbit coupling. The free electrons' damping isn't calculated, but taken as 0.1 eV. The transitions between bands are smeared by 0.1 eV, and their lifetimes, which would smooth peaks and dips, are left out.", "A reflectance is a flat surface's at normal incidence, and the colour is that of its mirror reflection in daylight. They and ε are means over polarisations. The film is free-standing and has that mean ε, and the sunlight is AM1.5G. The sphere is far smaller than the wavelength, and a value for a range is a mean over photon energy.", "r²SCAN puts the filled d bands of Cu too high, so any transitions from them begin too low, in a true metal by some tenths of an eV. r²SCAN misplaces the f levels of La, so the transitions from or to them are unreliable.", "The lowest plasmon is taken as the first energy at which ε₁ rises through zero with an ε₂ under 2, or under 5 if that zero is sharp. The strongest peak of energy loss can lie far higher. Over 8 eV ε₁ often grazes zero, so the plasmon can be many eV wide, and another zero could have counted. Its energy hasn't been tested against measurement."], "structure": {"cell": {"a": 5.524, "b": 8.809, "c": 4.075}, "sites": [["La", "2a", 0, 0, 0], ["Pd", "4f", 0.25, 0.25, 0.5], ["Cu", "2c", 0.5, 0, 0.5], ["Cu", "4i", 0, 0.3471, 0]], "relaxed_in": "r²SCAN", "starting_structure": "a guess, made by putting other elements into another crystal's structure, and relaxing or resizing it with learned potentials"}, "values": {"unscreened_plasma_energy_of_free_electrons_eV": 4.55, "least_unscreened_plasma_energy_over_polarisations_eV": 3.28, "polarisation_of_plasmon_and_onset": "along c", "lowest_plasmon_eV": 8.18, "interband_onset_eV": null, "reflectance_percent": {"450 nm": 55, "550 nm": 60, "633 nm": 61, "650 nm": 61}, "permittivity_at_633_nm": {"ε1": -5.0, "ε2": 24}, "interband_ε2": {"0.5 eV": 51, "0.75 eV": 53, "1 eV": 26, "1.25 eV": 24, "1.5 eV": 24, "2 eV": 23, "3 eV": 12, "5 eV": 6.3}, "plasmonic_quality_−ε1/ε2_at_633_nm": 0.21, "colour_CIELAB": {"L*": 82, "a*": -1, "b*": 4, "C*": 4}, "sunlight_absorbed_by_an_opaque_piece_percent": 38, "daylight_through_a_10_nm_film_percent": 23, "width_of_hyperbolic_range_eV": 0.0, "absorption_of_a_small_sphere_in_water_um2_per_um3": {"400 to 700 nm": 17, "700 to 1350 nm": 4.6}, "mean_interband_ε2_from_800_to_2500_nm": 35}, "ground_state": {"method": "r²SCAN", "program": "dft", "energy_above_hull_meV_per_atom": 0, "magnetic_order": "none"}, "notes_on_the_results": {"notes": ["The free electrons' plasma energy is 4.55 eV (3.3 along a, 3.9 along b and 6.0 along c). The plasmon is given for light polarised along c, where the crystal conducts best. With the transitions between bands, the lowest plasmon lies at 8.18 eV, where that polarisation's ε₁ rises through zero and ε₂, with the free electrons' part, is 1.8.", "Up to 8 eV, the mean ε₂ of the transitions between bands has a local peak of 60 at 0.6 eV. For light polarised along c, the ε₂ of the transitions between bands is already over 1 at 0.3 eV, the lowest energy that is looked at, so no onset is given. A clear window, in which it stays under 1 just above the plasmon, is looked for only where the plasmon lies under 5 eV.", "At 633 nm, depending on the polarisation, it reflects 63% along a, 57% along b and 64% along c, a contrast of 7 points.", "The absorption of a small sphere of it in water has no strong, clear peak between 0.5 and 5 eV, but rises to 85 μm² per μm³ by 5 eV. The sphere's plasmon needs ε₁ near −3.5 and a small ε₂.", "From 0.97 eV to 1.89 eV, ε₁ is negative for one polarisation and positive for another, and that is the widest of several such stretches. But to count as hyperbolic it has to be larger in size than ε₂ in both, and no such range is 0.05 eV wide. Within that stretch it comes nearest at 1.24 eV, where ε is 12 + 24i along a, 5.5 + 30i along b and −26 + 21i along c."]}, "run_times": {"this_property": ["r²SCAN single point with independent-particle optics (6 atoms, 648 k-points, 53 empty bands): 15 min on 4 vCPUs (AMD EPYC)."]}}